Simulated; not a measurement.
{"material": "amorphous Sn₆₆Si₂₇Zn₇ oxide", "nominal_atomic_percent": {"O": 65.87, "Si": 9.22, "Sn": 22.53, "Zn": 2.39}, "how_its_cells_were_made": "The learned potential PET-MAD-S 1.6 cooled 6 melts of about 98 atoms (starting temperature 3700 to 4100 K) at 81 to 90 K/ps, with its pressure corrected to DFT's, to 45% of their starting temperature, and then to 300 K in a few ps. VASP, in r²SCAN+rVV10 without spin, then relaxed each glass's atoms and volume at 0 K. Springs kept the hot anions from pairing. So fast a quench leaves more disorder than a real glass has, and the composition may really crystallise or unmix.", "cell": "Number 3 of 6. One cell's values scatter about the glass's.", "atoms_in_the_cell": {"O": 66, "Si": 9, "Sn": 23, "Zn": 2}, "structure": {"method": "A learned potential's quench, last relaxed in r²SCAN+rVV10 by our DFT code.", "cubic_cell_side_angstrom": 10.818, "positions_angstrom": {"O": [[8.06, 9.82, 3.9], [3.88, 3.91, 7.99], [0.48, 6.59, 0.19], [5.97, 2.87, 10.08], [8.13, 9.17, 8.3], [1.52, 10.03, 7.96], [8.53, 6.45, 0.1], [1.39, 3.23, 7.41], [1.33, 3.97, 1.44], [6.19, 4.18, 6.87], [10.48, 8.14, 9.09], [6.34, 7.08, 9.37], [2.26, 2.22, 9.44], [4.58, 2.8, 5.4], [0.01, 0.39, 3.22], [6.16, 5.29, 0.54], [9.69, 6.67, 4.6], [10.53, 9.08, 6.02], [2.09, 1.02, 5.66], [5.7, 7.98, 1.75], [9.17, 2.34, 2.48], [1.26, 6.33, 3.49], [3.15, 0.14, 2.91], [9.77, 0.05, 9.55], [3.91, 3.92, 0.47], [8.48, 10.66, 6.27], [4.78, 10.67, 5.02], [10.79, 9.79, 0.86], [3.92, 9.12, 7.11], [1.88, 4.9, 9.49], [6.81, 1.77, 6.4], [8.31, 3.98, 4.37], [2.54, 4.7, 5.26], [4.49, 1.15, 8.37], [1.32, 1.05, 1.0], [5.84, 10.31, 9.95], [10.1, 5.24, 9.09], [4.74, 7.91, 4.22], [9.17, 3.76, 7.15], [6.06, 3.09, 1.87], [8.14, 9.1, 0.31], [2.74, 7.63, 5.44], [6.75, 1.53, 3.99], [7.51, 6.75, 3.19], [0.59, 6.18, 6.83], [2.86, 8.78, 1.65], [6.17, 8.73, 6.12], [7.66, 1.52, 8.67], [5.56, 5.0, 4.41], [9.42, 7.92, 2.28], [6.31, 10.56, 2.03], [3.37, 9.91, 9.6], [9.48, 1.8, 5.05], [3.65, 5.89, 2.63], [8.4, 6.35, 7.26], [0.21, 3.71, 4.21], [8.24, 0.95, 0.54], [1.16, 8.83, 3.79], [2.46, 7.59, 8.66], [10.13, 2.96, 10.57], [7.59, 4.75, 9.19], [10.57, 0.86, 7.28], [3.04, 2.76, 2.98], [9.63, 5.19, 2.25], [4.1, 0.96, 0.4], [4.91, 6.68, 6.68]], "Si": [[8.8, 5.02, 8.12], [7.16, 5.97, 10.22], [4.37, 8.07, 5.9], [9.14, 6.48, 3.11], [2.4, 3.67, 8.65], [2.85, 9.08, 8.32], [9.55, 3.03, 3.92], [5.5, 3.76, 0.49], [4.46, 0.28, 9.77]], "Sn": [[5.85, 2.62, 8.14], [6.55, 3.31, 4.97], [0.61, 7.39, 5.22], [7.25, 1.55, 2.1], [0.86, 6.49, 8.86], [7.44, 8.84, 2.18], [7.73, 10.58, 9.76], [10.23, 1.11, 0.47], [5.57, 6.37, 2.95], [6.94, 7.63, 7.59], [2.04, 4.5, 3.28], [1.73, 1.21, 7.55], [4.31, 4.8, 6.15], [3.58, 1.34, 4.43], [1.41, 10.15, 2.25], [10.16, 9.71, 7.92], [2.73, 2.43, 0.92], [2.82, 7.65, 3.3], [6.68, 10.65, 5.3], [9.85, 10.53, 4.72], [8.81, 1.81, 7.03], [10.49, 4.75, 0.48], [9.88, 8.06, 0.27]], "Zn": [[0.62, 4.36, 6.04], [4.48, 9.98, 1.73]]}}, "density": {"method": "The volume that VASP's r²SCAN+rVV10 gave after the learned potential's quench.", "known_error": "It was 4% from the measured density (root mean square) in 45 oxide glasses and dense films.", "g_per_cm3": 5.47}, "thermal_conductivity": {"method": "Calculated by the harmonic theory of Allen and Feldman, in r²SCAN+rVV10 without spin, by our plane-wave PAW DFT code. That relaxed the cell's atoms again at its volume, to 0.003 eV/Å, and found its force constants by perturbation theory, at 500 eV and Γ. They were interpolated to 4×4×4 wavevectors, with the long-ranged forces of the Born charges. A mode's diffusivity sums its couplings to the others by the heat flux, and we gave that sum's delta function a Gaussian's standard deviation of 1.2 meV, which is four spacings of the lower half of the modes. The modes have Bose–Einstein statistics, and the structure is frozen at every temperature. Anharmonicity, the long free paths of sound waves, any electrons' heat and a film's interfaces are left out.", "known_error": "It usually reads low, and it failed its check on films. For about 55 bulk oxide glasses at room temperature, it gave a median 0.8 of the measured value, and 0.65 to 1.1 for eight in ten. About a quarter of those were measured as diffusivities, which we multiplied by our own heat capacities. For 19 oxide and nitride films the median was 0.8 too, but that range was 0.5 to 1.6, and it predicted the changes between one laboratory's films no better than assuming none. In–Zn and In–Ga–Zn oxides read 0.45 to 0.75, and no oxide of Hf or Zr could be checked. Other temperatures are nearly unchecked, and the cold values can be much lower still, as Si₃N₄'s was at 100 K.", "at_300_k_w_per_m_k": 0.679, "along_x_y_and_z_at_300_k_w_per_m_k": [0.684, 0.733, 0.621], "by_temperature_w_per_m_k": {"100 K": 0.376, "150 K": 0.498, "200 K": 0.58, "250 K": 0.638, "300 K": 0.679, "400 K": 0.732, "500 K": 0.761, "600 K": 0.78}}, "dielectric_response": {"method": "Perturbation theory in r²SCAN+rVV10 by our DFT code, on a shifted 2×2×2 mesh, with the ions' part from the harmonic modes at Γ. One soft mode can dominate that part in a cell.", "known_error": "These weren't themselves checked against measurements. In 356 oxide cells both constants were a median 2% above those of a method in VASP, whose static constant erred by about 25% against measured oxides. That one was 1.6 to 1.8 times too high for five of nine films with much La or Zr, and only 0.4 to 0.6 of the four highest measured constants, those of Nb₂O₅, SrTa₂O₆, LaLuO₃ and a bismuth borate.", "electronic_dielectric_constant": 3.7, "static_dielectric_constant": 12.4, "mean_born_charges_e": {"O": -1.95, "Si": 3.47, "Sn": 4.03, "Zn": 2.31}}, "run_times": ["r²SCAN+rVV10 relaxation, perturbation theory with a field and Allen–Feldman sums in our DFT code (100 atoms): 557 s on 16 vCPUs (AMD EPYC)."]}